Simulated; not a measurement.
{"subject": "Segregation of Ru in place of Si to the Σ11 (113)[1-10] symmetric tilt boundary of NiSi2 (fluorite)", "series": ["Guests in place of Si at the Σ11 (113)[1-10] symmetric tilt boundary of NiSi2 (fluorite), in which the guest changes", "Ru in place of Si at the grain boundaries of NiSi2 (fluorite), in which the boundary changes"], "method": "Plane-wave PAW r²SCAN, at a cutoff of 480 eV, with no spin–orbit coupling, zero-point energy or entropy. The periodic cell has 126 sites and one guest for every 0.72 nm² of the boundary, 8.5 Å from its images. Its size is fixed, and its second boundary, whose atoms are held, is 11.7 Å away. The learned potential PET-MAD proposed forms at the boundary from 41 starts. r²SCAN relaxed 5 of those forms, mostly the likeliest to be lowest. The perfect crystal, in a cell of 96 sites, was searched likewise. Throughout, the perfect crystal included, the guest replaces one Si atom. It may prefer another sort of site, which isn't compared here. A guest beside a vacancy wasn't tried, and a large one may lie lower there. Relaxations ran to 0.015 eV/Å, looser than the program's default, on 5 k-points with a Gaussian smearing of 0.25 eV. Each energy is a single point on 35 k-points, at a smearing of 0.15 eV, with a search for lower electronic states, extrapolated to no smearing. In those the program solves a few k-points and interpolates to the rest, which isn't its default, and the search's trials take a coarser mesh. The other cells' meshes are about as dense. The other methods are such single points on r²SCAN's lowest structures, scaled to their own volume of NiSi2: PBEsol (360 eV, lengths × 1.0007) and RPBE (360 eV, lengths × 1.0174). Neighbours are an element's atoms up to 1.25 times as far as its nearest. A segregation energy is a form's energy less that of the guest's lowest form in the perfect crystal, so a negative one means that the boundary binds it. The perfect crystal's lowest form was also relaxed in r²SCAN in a cell of 324 sites. That changes its lowest energy by -0.13 eV in r²SCAN, and the segregation energies count from there. PBEsol and RPBE take r²SCAN's change. Whether the guest would dissolve or precipitate isn't tested.", "known_errors": "In our tests on 6 cases in conducting compounds, twice the area moved the lowest segregation energy by 0.03 eV on average (3% of the mean size, and at most 0.05 eV), and the change in the work of separation by 0.02 eV on average (2% of the mean size, and at most 0.03 eV). Harder searches on other potentials found a form over 0.05 eV lower, in the bulk or at the boundary, in 1 of 20 random cases, and on the faces in 1 of 20. The wider cells were of NiAl, RuAl and TiN, the searches were in those, ZrN and TaN, and neither had a silicide or an antisite. ", "lab_check": "Too few measurements could be compared to pass or fail our segregation energies in conducting compounds. Against the only one, a loosely measured free energy in NiAl, r²SCAN bound the guest too strongly, by 438% of the measured size.", "clean_boundary": {"method": "r²SCAN", "crystal": "fluorite", "sigma": 11, "disorientation_deg": 50.48, "energy_J_m2": 0.734, "excess_volume_A": 0.31, "work_of_separation_J_m2": 2.15, "roomiest_hole_radius_A": 2.31, "roomiest_hole_radius_in_the_bulk_A": 2.33, "repeat_in_coincidence_cells": 1, "found_by": "A search of 2,707 trials on interatomic potentials, ranked by the learned PET-MAD, varied the grains' slide, the boundary's number of atoms and its repeat, at the crystal's composition. r²SCAN relaxed the lowest candidates, and this is the lowest of those that ended soundly, or the simplest that ties with it."}, "in_the_perfect_crystal": [{"form": "in place of Si", "r²SCAN": {"site_without_the_guest": {"neighbours": "4 Ni at a mean 2.33 Å and 6 Si at a mean 2.69 Å", "Voronoi_volume_A3": 14.0}, "guest_to_neighbours_A": {"Si": [2.52, 2.52, 2.52, 2.52, 2.52, 2.52], "Ni": [2.59, 2.59, 2.59, 2.59]}, "guest_Voronoi_volume_A3": 13.6, "largest_move_of_the_host_A": 0.26, "guest_Bader_charge_e": -0.49}}], "at_the_boundary": [{"form": "in place of Si, on the plane", "such_places_per_nm2": 4.16, "r²SCAN": {"site_without_the_guest": {"neighbours": "3 Ni at a mean 2.38 Å and 4 Si at a mean 2.54 Å", "Voronoi_volume_A3": 14.8}, "guest_off_that_site_A": 0.52, "guest_to_neighbours_A": {"Si": [2.33, 2.37, 2.69, 2.69, 2.77, 2.77], "Ni": [2.61, 2.74, 2.76, 2.81, 2.82]}, "guest_Voronoi_volume_A3": 14.4, "largest_move_of_the_host_A": 0.79, "guest_Bader_charge_e": -0.39, "segregation_energy_eV": -0.81}}, {"form": "off its site, 1.0 Å from the plane, with one Si site left empty 2.5 Å away", "such_places_per_nm2": 8.31, "r²SCAN": {"site_without_the_guest": {"neighbours": "4 Ni at a mean 2.37 Å and 6 Si at a mean 2.77 Å", "Voronoi_volume_A3": 14.8}, "guest_off_that_site_A": 2.55, "guest_to_neighbours_A": {"Si": [2.35, 2.43, 2.43, 2.45, 2.45, 2.47], "Ni": [2.69, 2.69, 2.76, 2.93, 2.93]}, "guest_Voronoi_volume_A3": 13.8, "largest_move_of_the_host_A": 0.97, "guest_Bader_charge_e": -0.71, "segregation_energy_eV": -0.21}}, {"form": "off its site, 1.0 Å from the plane, with one Si site (the roomiest) left empty 1.8 Å away", "such_places_per_nm2": 4.16, "r²SCAN": {"site_without_the_guest": {"neighbours": "3 Ni at a mean 2.36 Å and 4 Si at a mean 2.48 Å", "Voronoi_volume_A3": 15.3}, "guest_off_that_site_A": 1.83, "guest_to_neighbours_A": {"Si": [2.37, 2.37, 2.43, 2.43, 2.49, 2.53], "Ni": [2.66, 2.68, 2.75, 2.79, 2.94]}, "guest_Voronoi_volume_A3": 13.6, "largest_move_of_the_host_A": 0.82, "guest_Bader_charge_e": -0.73, "segregation_energy_eV": -0.06}}, {"form": "in place of Si, 2.1 Å from the plane (the tightest site)", "such_places_per_nm2": 8.31, "r²SCAN": {"site_without_the_guest": {"neighbours": "4 Ni at a mean 2.35 Å and 6 Si at a mean 2.70 Å", "Voronoi_volume_A3": 14.1}, "guest_to_neighbours_A": {"Si": [2.37, 2.51, 2.53, 2.58, 2.58, 2.69], "Ni": [2.54, 2.56, 2.57, 2.62]}, "guest_Voronoi_volume_A3": 13.8, "largest_move_of_the_host_A": 0.28, "guest_Bader_charge_e": -0.45, "segregation_energy_eV": 0.53}}, {"form": "off its site, 2.5 Å from the plane, with one Si site left empty 2.4 Å away", "such_places_per_nm2": 8.31, "r²SCAN": {"site_without_the_guest": {"neighbours": "4 Ni at a mean 2.32 Å and 5 Si at a mean 2.70 Å", "Voronoi_volume_A3": 14.5}, "guest_off_that_site_A": 2.44, "guest_to_neighbours_A": {"Si": [2.35, 2.39, 2.43, 2.46, 2.51, 2.53, 2.74], "Ni": [2.65, 2.67, 2.67, 2.71, 2.78, 2.87]}, "guest_Voronoi_volume_A3": 12.3, "largest_move_of_the_host_A": 0.22, "guest_Bader_charge_e": -0.73, "segregation_energy_eV": 0.81}}], "lowest_form": {"segregation_energy_eV": {"r²SCAN": -0.81, "PBEsol": -0.72, "RPBE": -0.79}, "agreement": "The methods agree on the sign. In r²SCAN, PBEsol and RPBE the boundary binds the guest. They span 0.09 eV, or 11% of the largest."}, "cohesion": {"method": "The cell is parted at the weakest cut that was found for the clean boundary (others may be as weak) by 13 Å of vacuum, with a dipole correction, and relaxed. The change in the work of separation is the guest's energy on the faces less that in its lowest form at the boundary (Rice and Wang's measure), so a positive one strengthens it and a negative one embrittles it. This is ideal brittle parting, with no plasticity, and it matters only as far as the guest gathers there. r²SCAN relaxed 3 of the potential's forms on the faces.", "lab_check": "Too few measurements could be compared to pass or fail our changes to cohesion in conducting compounds. r²SCAN had the right sign for 0 of 2 guests that mechanical tests find to strengthen NiAl's boundaries, or for 2 of 2 with the guest left where the cut finds it. No other compound was checked.", "with_the_guest_in_its_lowest_form_on_or_just_under_either_face": {"form": "1.2 Å beneath the outermost plane of a face that ends in Ni and Si, though open to the vacuum, with one Si site left empty 2.3 Å away", "r²SCAN": {"site_without_the_guest": {"neighbours": "2 Ni at a mean 2.37 Å and 3 Si at a mean 2.57 Å"}, "guest_off_that_site_A": 2.32, "guest_to_neighbours_A": {"Si": [2.37, 2.4, 2.4, 2.42, 2.47, 2.51], "Ni": [2.67, 2.67, 2.72, 2.72, 2.83]}, "largest_move_of_the_host_A": 0.27, "guest_Bader_charge_e": -0.75, "change_in_work_function_eV": -0.18, "segregation_energy_eV": 0.21}, "change_in_work_of_separation_eV_per_guest": {"r²SCAN": 1.02, "PBEsol": 0.79, "RPBE": 0.68}, "at_this_coverage": {"r²SCAN": {"J_m2": 0.23, "percent_of_the_clean_work": 10.5}}, "agreement": "The methods agree on the sign. In r²SCAN, PBEsol and RPBE it raises the work of separation of the boundary. They span 0.34 eV, or 33% of the largest."}, "with_the_guest_left_where_that_cut_finds_it": {"form": "in place of Si, 0.7 Å beneath the outermost plane of a face that ends in Ni and Si, though open to the vacuum", "r²SCAN": {"site_without_the_guest": {"neighbours": "3 Ni at a mean 2.43 Å and 5 Si at a mean 2.69 Å"}, "guest_to_neighbours_A": {"Si": [2.36, 2.37, 2.49, 2.56, 2.56], "Ni": [2.54, 2.54, 2.57]}, "largest_move_of_the_host_A": 0.53, "guest_Bader_charge_e": -0.56, "change_in_work_function_eV": -0.08, "segregation_energy_eV": 1.27}, "change_in_work_of_separation_eV_per_guest": {"r²SCAN": 2.08, "PBEsol": 1.88, "RPBE": 1.66}, "at_this_coverage": {"r²SCAN": {"J_m2": 0.46, "percent_of_the_clean_work": 21.5}}, "agreement": "The methods agree on the sign. In r²SCAN, PBEsol and RPBE it raises the work of this parting, which isn't the easiest. They span 0.42 eV, or 20% of the largest."}}, "structure": {"about": "The lowest form at the boundary, relaxed in r²SCAN, in Å, from the guest outwards. The boundary is normal to z.", "cell": [[5.713, -6.316, 0.0], [5.713, 6.316, 0.0], [0.0, 0.0, 23.364]], "atoms": "Ru 0.00 0.00 0.00; Si -1.50 1.79 0.00; Si 1.65 1.70 -0.01; Ni -0.04 -2.61 0.00; Si 1.74 -1.61 -1.26; Si 1.74 -1.63 1.25; Ni 1.81 0.62 -1.97; Ni 1.87 0.60 1.94; Si -1.84 -1.64 -1.26; Si -1.84 -1.65 1.26; Ni -2.01 0.60 1.87; Ni -2.02 0.61 -1.87; Si -0.09 1.12 3.00; Si -0.11 1.13 -3.02; Si -3.49 0.13 0.01; Si 3.78 0.10 0.47; Si -0.09 -3.47 -2.12; Si -0.08 -3.47 2.12; Si 1.85 2.98 2.10; Si 1.85 3.00 -2.09; Si -2.00 2.98 2.10; Si -2.00 3.00 -2.09; Si 1.82 -0.56 -3.87; Si 1.82 -0.57 3.87; Si -1.99 -0.54 3.84; Si -2.00 -0.53 -3.85; Ni 1.86 4.10 0.01; Ni -1.95 4.11 0.02; Ni 1.82 -2.82 3.31; Ni 1.81 -2.81 -3.32; Ni -1.98 -2.77 -3.32; Ni -1.98 -2.79 3.33; Ni -0.08 3.43 3.35; Ni -0.09 3.44 -3.36; Si -0.05 4.66 1.33; Si -0.06 4.69 -1.34; Si 0.17 -4.88 -0.01; Si 3.68 1.18 -3.07; Si 3.69 1.17 3.10; Si -3.90 1.13 3.01; Si -3.90 1.14 -3.02; Si -0.08 -2.28 4.55; Si -0.08 -2.28 -4.55; Ni -0.09 -0.02 5.10; Ni -0.10 -0.02 -5.12; Si -0.08 2.27 5.35; Si -0.08 2.28 -5.36; Ni -0.15 -5.76 -2.05; Ni -0.18 -5.78 2.03; Ni 3.71 -0.02 5.14; Ni 3.70 -0.01 -5.15; Si 1.83 4.04 4.56; Si 1.82 4.05 -4.56; Si -1.99 4.03 4.56; Si -2.00 4.04 -4.56; Ni -3.89 -0.01 5.12; Ni -3.90 -0.01 -5.13; Si 1.80 0.55 6.32; Si 1.80 0.55 -6.32; Si -1.99 0.55 6.31; Si -2.00 0.55 -6.32; Si -0.09 5.70 3.91; Si -0.10 5.71 -3.91; Si 1.82 -4.02 -5.34; Si 1.83 -4.03 5.33; Si -1.99 -4.01 -5.34; Si -1.98 -4.01 5.36; Si -0.09 -1.20 7.09; Si -0.10 -1.20 -7.10; Ni 1.83 2.87 6.53; Ni 1.83 2.87 -6.54; Ni -0.07 -3.45 6.53; Ni -0.08 -3.45 -6.53; Ni -1.99 2.86 6.53; Ni -1.99 2.87 -6.54; Si 3.71 -1.21 7.12; Si 3.71 -1.20 -7.12; Si -3.90 -1.20 7.10; Si -3.90 -1.19 -7.11; Si -0.08 3.39 7.81; Si -0.09 3.39 -7.82; Si 1.82 -2.92 7.81; Si 1.82 -2.92 -7.82; Ni 1.80 -0.65 8.33; Ni 1.79 -0.65 -8.33; Si -0.09 -5.77 6.32; Si -0.09 -5.76 -6.32; Ni -2.00 -0.65 8.32; Si -1.98 -2.92 7.82; Si -1.99 -2.92 -7.82; Ni -2.00 -0.65 -8.33; Si 1.85 1.70 8.62; Si 1.85 1.70 -8.62; Si -1.95 1.70 8.61; Si -1.95 1.70 -8.62; Si -0.12 -0.11 9.59; Si -0.13 -0.11 -9.60; Si -0.05 -4.61 8.61; Si -0.05 -4.61 -8.62; Ni -0.02 2.22 9.74; Ni -0.02 2.22 -9.74; Ni -0.10 5.66 8.32; Ni -0.10 5.66 -8.33; Si 3.69 -0.11 9.59; Si 3.68 -0.11 -9.59; Si -3.93 -0.11 9.59; Si -3.93 -0.11 -9.59; Si 1.69 -1.83 10.35; Si 1.69 -1.83 -10.35; Si -2.12 -1.83 10.35; Si -2.12 -1.83 -10.35; Ni 1.88 -4.09 9.74; Ni 1.88 -4.09 -9.74; Ni -1.93 -4.09 9.74; Ni -1.93 -4.09 -9.74; Si -0.21 4.49 10.35; Si -0.21 4.49 -10.35; Ni -0.24 -1.24 11.68; Si -0.69 1.21 11.68; Si 1.25 2.71 11.68; Si 3.12 1.21 11.68; Si -0.66 -3.60 11.68; Si -2.56 2.71 11.68; Ni 3.57 -1.24 11.68; Ni -4.05 -1.24 11.68; Si -4.50 1.21 11.68"}, "run_times": ["relaxations with the learned potential PET-MAD, which propose the guest's sites, 3 runs (96 to 126 atoms): 57 to 247 s each on 16 vCPUs (AMD EPYC).", "r²SCAN relaxation, 20 runs (96 to 126 atoms): 52 to 1,141 s each on 8 vCPUs (AMD EPYC, AMD EPYC 9755, Intel Xeon).", "r²SCAN single point, with a search for lower electronic states, in the DFT code, 4 runs (96 atoms): 416 to 625 s each on 8 vCPUs (AMD EPYC, Intel Xeon).", "PBEsol stresses of the perfect crystal, for its lattice, in the DFT code (3 atoms): 6 s on 16 vCPUs (AMD EPYC).", "PBEsol single point, with a search for lower electronic states, in the DFT code, 4 runs (96 to 126 atoms): 155 to 369 s each on 8 vCPUs (AMD EPYC, Intel Xeon).", "RPBE stresses of the perfect crystal, for its lattice, in the DFT code (3 atoms): 6 s on 16 vCPUs (AMD EPYC).", "RPBE single point, with a search for lower electronic states, in the DFT code, 4 runs (96 to 126 atoms): 210 to 711 s each on 8 vCPUs (AMD EPYC, Intel Xeon).", "r²SCAN single point, with a search for lower electronic states, in the DFT code (126 atoms): 53 s on one H200.", "r²SCAN single point, with a search for lower electronic states, in the DFT code, 7 runs (126 atoms): 356 to 1,290 s each on 16 vCPUs (AMD EPYC, Intel Xeon).", "r²SCAN single point, with a search for lower electronic states, in the DFT code, 3 runs (126 to 324 atoms): 47 to 87 s each on one H100.", "PBEsol single point, with a search for lower electronic states, in the DFT code, 2 runs (126 atoms): 235 to 467 s each on 16 vCPUs (AMD EPYC, Intel Xeon).", "PBEsol single point, with a search for lower electronic states, in the DFT code (126 atoms): 24 s on one H100.", "RPBE single point, with a search for lower electronic states, in the DFT code, 2 runs (126 atoms): 295 to 383 s each on 16 vCPUs (Intel Xeon).", "RPBE single point, with a search for lower electronic states, in the DFT code (126 atoms): 24 s on one H100.", "r²SCAN relaxation (324 atoms): 152 s on 16 vCPUs (AMD EPYC)."]}